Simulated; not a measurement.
{"material": "amorphous Y₅₁La₄₀Nb₉ oxide", "family": "amorphous high-κ oxides", "design": {"base": "Y", "second": "La", "second_percent": 40, "third": "Nb", "third_percent": 9, "fourth": null, "fourth_percent": 0, "nitrogen": 0}, "nominal_atomic_percent": {"La": 15.44, "Nb": 3.47, "O": 61.39, "Y": 19.69}, "method": "One cell of this glass, which learned potentials quenched from the melt and DFT then relaxed. One cell's values scatter about the glass's. Springs kept the hot anions from pairing. So fast a quench leaves more disorder than a real glass has, and the composition may really crystallise or unmix. VASP then calculated the cells in r²SCAN+rVV10 at one k-point, without spin. A cell counts as relaxed if no force is over 0.15 eV/Å. A learned potential proposes how the ions follow a strain or a field, and directions in which it slides are pinned. That can leave one cell's modulus a fifth too high. The moduli are Voigt's averages, an upper bound. Neighbours are counted within 1.32 times the cation's usual distance to its three nearest anions, and their means are over the cations. The mean bond length averages each kind of bond's median. The formation energy is from the elements' crystals and molecules, whose runs had their own cutoff and k-meshes, with no correction. The electrons' responses are plain r²SCAN's. The spectrum is of independent electrons on a finer mesh, with the empty bands raised by HSE06's shift. Tauc's line is fitted where α is 30,000 to 200,000 per cm, and no gap is given where it ends well below the cells' lowest transitions. The index is at 633 nm, from ε∞ in a finite field, with that spectrum's dispersion.", "check_against_measurements": {"summary": "Against measurements on dense films and bulk glasses of oxides and oxynitrides, this method's mean error, and its root-mean-square error in a change, were: density 1% low and 5% (45 cases); Young's modulus 18% low and 21% (29 cases); index 1% high and 3% (34 cases); dielectric constant κ 3% low and 37% (76 cases); Tauc gap 13% low and 23% (31 cases, and 1 with no value). Over amorphous materials of all sorts, they were 1% high and 2% for 50 bond lengths, and 1% high and 13% for 53 coordination numbers. No formation energy or thermal conductivity was compared.", "properties": {"density": {"bar": "met", "least_change_taken_as_resolved": "12%"}, "Young's modulus": {"bar": "missed, with an error in a change of 21% (23% among films), against a bar of 11% and 64% for predicting no change", "least_change_taken_as_resolved": "26%"}, "refractive index": {"bar": "missed, with an error in a change of 4.1% among films, against a bar of 3.5% and 19% for predicting no change", "least_change_taken_as_resolved": "7%"}, "dielectric constant κ": {"bar": "missed, with an error in a change of 37% (45% among films), against a bar of 15% and 90% for predicting no change", "least_change_taken_as_resolved": "57%"}, "Tauc gap": {"bar": "missed, with an error in a change of 23%, against a bar of 9% and 39% for predicting no change", "least_change_taken_as_resolved": "26%"}, "mean bond length": {"bar": "missed, with an error in a change of 2.7% among films, against a bar of 2% and 22% for predicting no change", "least_change_taken_as_resolved": "4%"}, "mean coordination number": {"bar": "missed, with an error in a change of 13% (15% among films), against a bar of 10% and 69% for predicting no change", "least_change_taken_as_resolved": "17%"}}}, "known_limit": "In the comparison with measurements, five of nine films with much La or Zr had a calculated κ of 1.6 to 1.8 times the measured one, though two of LaLuO₃ had a third too little. So a rise in κ that comes from adding either may not be real.", "atoms_in_the_cell": {"La": 16, "Nb": 3, "O": 60, "Y": 19}, "density_g_per_cm3": 5.704, "youngs_modulus_gpa": 93.731, "mean_coordination": 6.342, "mean_bond_length_angstrom": 2.342, "formation_energy_ev_per_atom": -3.7, "static_dielectric_constant": 22.468, "refractive_index": 2.058, "tauc_gap_ev": 4.775, "bulk_modulus_gpa": 91.897, "shear_modulus_gpa": 35.237, "electronic_dielectric_constant": 4.103, "hse06_gap_between_levels_at_gamma_ev": 4.879, "failures": [], "structure_from_the_learned_potential": {"cubic_cell_side_angstrom": 11.451, "positions_angstrom": {"La": [[6.279, 4.371, 5.392], [10.369, 5.506, 7.082], [6.744, 0.005, 8.274], [10.875, 1.624, 5.902], [9.916, 0.655, 10.405], [9.623, 10.533, 3.464], [0.881, 8.402, 4.857], [6.704, 0.668, 4.921], [3.161, 0.81, 5.956], [6.922, 7.913, 4.405], [3.512, 0.367, 10.74], [1.225, 2.947, 8.915], [6.564, 6.291, 8.584], [5.871, 7.552, 1.09], [9.43, 9.054, 6.723], [1.125, 10.209, 8.211]], "Nb": [[8.5, 8.927, 10.004], [4.846, 3.223, 8.378], [1.614, 3.903, 4.008]], "O": [[8.158, 6.472, 2.746], [11.152, 2.633, 10.778], [5.642, 5.831, 3.646], [2.946, 7.343, 5.624], [5.216, 10.923, 6.568], [0.922, 11.271, 10.289], [5.973, 2.843, 3.689], [7.976, 7.463, 11.15], [10.204, 7.057, 5.142], [5.297, 7.102, 10.388], [10.627, 6.183, 1.453], [3.544, 6.494, 1.3], [8.043, 4.998, 6.882], [8.188, 1.058, 0.449], [6.033, 2.447, 6.887], [10.398, 3.153, 7.7], [11.441, 4.155, 5.048], [3.103, 4.565, 4.924], [8.542, 3.821, 3.682], [11.038, 8.897, 2.361], [3.265, 2.724, 7.432], [9.927, 9.4, 11.175], [3.724, 4.366, 9.43], [8.383, 1.103, 6.589], [1.656, 2.072, 4.555], [7.685, 0.435, 2.923], [10.329, 5.728, 9.53], [4.991, 8.464, 3.349], [2.534, 3.426, 2.265], [7.586, 9.13, 2.092], [3.555, 10.083, 8.965], [7.029, 10.04, 10.347], [5.067, 4.95, 7.247], [8.387, 7.821, 8.48], [10.953, 10.269, 5.507], [1.279, 5.37, 11.187], [5.164, 1.61, 9.434], [1.151, 5.105, 7.925], [5.94, 7.694, 6.628], [2.939, 7.399, 8.464], [7.96, 9.887, 5.085], [1.124, 0.963, 7.474], [5.286, 1.022, 0.769], [2.305, 0.025, 1.41], [6.579, 3.944, 9.244], [4.361, 0.386, 3.795], [10.129, 1.171, 3.918], [9.163, 10.354, 8.713], [2.372, 10.063, 6.137], [1.455, 8.322, 11.056], [11.1, 3.495, 2.178], [5.339, 3.821, 0.971], [8.342, 3.816, 0.708], [1.297, 5.84, 3.378], [2.528, 2.437, 11.05], [7.986, 1.572, 9.401], [2.214, 8.517, 2.908], [4.642, 9.584, 0.635], [11.45, 8.119, 7.762], [10.784, 0.461, 1.284]], "Y": [[0.805, 6.755, 9.427], [10.168, 5.302, 3.486], [3.348, 4.528, 0.148], [1.263, 6.932, 1.429], [8.213, 2.953, 7.8], [4.1, 8.913, 6.912], [4.423, 2.165, 2.416], [6.756, 2.571, 11.053], [3.675, 10.082, 2.606], [9.216, 2.134, 2.23], [0.577, 10.15, 0.744], [6.836, 10.969, 1.107], [10.382, 4.606, 11.399], [9.291, 7.861, 1.441], [3.019, 5.658, 7.051], [0.971, 2.024, 1.152], [3.59, 6.638, 3.622], [3.584, 8.369, 10.337], [7.007, 4.569, 2.334]]}}, "structure_relaxed_by_dft": {"cubic_cell_side_angstrom": 11.445, "positions_angstrom": {"La": [[6.265, 4.373, 5.389], [10.363, 5.509, 7.077], [6.709, 0.004, 8.286], [10.884, 1.625, 5.897], [9.912, 0.653, 10.396], [9.644, 10.533, 3.47], [0.892, 8.367, 4.887], [6.705, 0.667, 4.908], [3.176, 0.804, 5.962], [6.932, 7.902, 4.397], [3.506, 0.348, 10.754], [1.231, 2.948, 8.928], [6.595, 6.28, 8.593], [5.862, 7.547, 1.088], [9.416, 9.063, 6.714], [1.136, 10.191, 8.207]], "Nb": [[8.501, 8.94, 9.987], [4.846, 3.226, 8.372], [1.59, 3.913, 3.995]], "O": [[8.14, 6.464, 2.715], [11.138, 2.631, 10.805], [5.64, 5.83, 3.636], [2.961, 7.327, 5.629], [5.223, 10.906, 6.57], [0.928, 11.275, 10.28], [5.95, 2.845, 3.688], [7.968, 7.462, 11.12], [10.159, 7.066, 5.129], [5.285, 7.073, 10.383], [10.616, 6.179, 1.443], [3.529, 6.506, 1.298], [8.041, 4.981, 6.878], [8.183, 1.059, 0.444], [6.028, 2.429, 6.889], [10.4, 3.132, 7.727], [11.423, 4.159, 5.06], [3.093, 4.569, 4.911], [8.526, 3.825, 3.681], [11.032, 8.878, 2.338], [3.264, 2.728, 7.415], [9.924, 9.42, 11.17], [3.688, 4.345, 9.419], [8.403, 1.107, 6.561], [1.678, 2.082, 4.524], [7.71, 0.445, 2.913], [10.319, 5.744, 9.523], [4.987, 8.467, 3.362], [2.53, 3.47, 2.248], [7.605, 9.13, 2.1], [3.564, 10.078, 8.973], [7.018, 10.044, 10.337], [5.063, 4.945, 7.257], [8.385, 7.833, 8.456], [10.964, 10.264, 5.504], [1.268, 5.37, 11.175], [5.136, 1.604, 9.441], [1.144, 5.106, 7.925], [5.956, 7.671, 6.631], [2.934, 7.4, 8.459], [7.954, 9.879, 5.071], [1.137, 0.953, 7.48], [5.289, 1.017, 0.792], [2.297, 0.027, 1.432], [6.575, 3.937, 9.248], [4.367, 0.397, 3.805], [10.162, 1.182, 3.901], [9.19, 10.357, 8.704], [2.392, 10.047, 6.12], [1.45, 8.325, 11.042], [11.114, 3.509, 2.214], [5.333, 3.823, 0.966], [8.343, 3.811, 0.703], [1.269, 5.869, 3.397], [2.533, 2.427, 11.065], [7.967, 1.564, 9.392], [2.207, 8.519, 2.912], [4.624, 9.572, 0.641], [0.015, 8.082, 7.704], [10.775, 0.456, 1.287]], "Y": [[0.804, 6.761, 9.418], [10.15, 5.318, 3.486], [3.346, 4.533, 0.145], [1.253, 6.937, 1.435], [8.219, 2.932, 7.786], [4.113, 8.889, 6.912], [4.395, 2.171, 2.419], [6.74, 2.561, 11.05], [3.668, 10.081, 2.628], [9.212, 2.136, 2.232], [0.576, 10.146, 0.747], [6.845, 10.965, 1.114], [10.374, 4.614, 11.385], [9.281, 7.857, 1.413], [3.016, 5.635, 7.051], [0.971, 2.025, 1.167], [3.589, 6.636, 3.616], [3.582, 8.347, 10.341], [6.999, 4.562, 2.326]]}}, "run_times": ["melt and quench on the learned potential PET-MAD-S 1.6 (with VASP's single points, to correct its pressure), 6 runs (98 to 99 atoms): 4,342 to 7,647 s each on 4 vCPUs (AMD EPYC, Intel Xeon).", "r²SCAN+rVV10 relaxation in VASP, 6 runs (98 to 99 atoms): 472 to 1,072 s each on 16 vCPUs (AMD EPYC).", "r²SCAN response to a field in VASP, 4 runs (98 to 99 atoms): 4,405 to 5,550 s each on 16 vCPUs (AMD EPYC).", "r²SCAN response to a field in VASP (again, by damped steps, as the Born charges had missed their sum rule) (99 atoms): 5,029 s on 16 vCPUs (AMD EPYC).", "r²SCAN+rVV10 force constants in VASP, 4 runs (98 to 99 atoms): 792 to 1,850 s each on 16 vCPUs (AMD EPYC).", "r²SCAN+rVV10 elastic constants in VASP, 6 runs (98 to 99 atoms): 1,359 to 2,633 s each on 16 vCPUs (AMD EPYC, Intel Xeon).", "HSE06 levels in VASP, 4 runs (98 to 99 atoms): 451 to 754 s each on 16 vCPUs (AMD EPYC, Intel Xeon).", "r²SCAN optical spectrum in VASP, 4 runs (98 to 99 atoms): 1,222 to 1,973 s each on 16 vCPUs (AMD EPYC, Intel Xeon)."]}